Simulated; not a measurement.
{"formula": "Zn2MnTeO6", "space_group": "C2/c", "property": "refractive index and optical absorption", "method": {"name": "r²SCAN+U by independent particles, moved to HSE06's gap, without excitons, local fields, phonons or spin–orbit coupling", "program": "dft", "known_error": "We have no test on magnets, and in our tests on 54 other crystals with direct gaps over 1.2 eV, it missed the refractive index measured below the gap by 3% on average."}, "notes": ["In a magnet one shift for all transitions is crude, and those within an ion's own shell, which colour many such crystals, are missing. If p, d or f levels of Te form a band edge, spin–orbit coupling mixes them, which can brighten a weak or forbidden transition, though not one that parity forbids, and can shrink the spread between polarisations.", "The onsets share the error of HSE06's gap. In our tests on eight chalcogenides of divalent manganese, HSE06 missed the measured gap by 0.3 eV on average, and was about 1 eV too narrow in the one oxide.", "The remaining notes are on the crystal's structure and ground state.", "In our tests on oxides of divalent Mn or Ni, the gap in r²SCAN with a U was mostly too narrow, by up to 1.8 eV.", "r²SCAN+U can choose the wrong magnetic order, or give one to a crystal that really has none."], "caution": "Some of these results are doubtful; see the notes after them.", "structure": {"cell": {"a": 9.602, "b": 9.184, "c": 5.418, "beta": 97.12}, "sites": [["Zn", "8f", 0.1822, 0.097, 0.2984], ["Mn", "4e", 0, 0.4146, 0.25], ["Te", "4e", 0, 0.768, 0.25], ["O", "8f", 0.1032, 0.2461, 0.0734], ["O", "8f", 0.1126, 0.3931, 0.6337], ["O", "8f", 0.1264, 0.0906, 0.6381]], "relaxed_in": "r²SCAN+U (U = 1.7 eV on Mn)", "starting_structure": "a calculated one from the Alexandria database"}, "values": {"refractive_index_at_long_wavelengths": 1.94, "electronic_permittivity": 3.75, "refractive_index_at_589_nm": 2.0, "refractive_index_at_589_nm_by_polarisation": {"perpendicular to the bc plane": 1.96, "along b": 2.0, "along c": 2.03}, "birefringence_at_long_wavelengths": 0.055, "birefringence_at_589_nm": 0.07, "abbe_number": null, "onset_of_direct_absorption_at_1_per_μm_eV": 3.07, "onset_above_band_gap_eV": 1.19, "onset_of_direct_absorption_at_10_per_μm_eV": 4.16, "direct_absorption_at_589_nm_per_μm": 0.092, "efficiency_of_an_ideal_solar_cell_0.5_μm_thick_by_direct_absorption_percent": 7.0}, "ground_state": {"method": "r²SCAN+U", "program": "dft", "energy_above_hull_meV_per_atom": 13, "magnetic_order": "antiferromagnetic"}, "notes_on_the_results": {"notes": ["Every transition is moved up by 1.00 eV, which makes the least direct gap 2.02 eV, as in HSE06. The band gap in HSE06 is 1.88 eV, and without phonons nothing is absorbed between the two.", "The transition across r²SCAN+U's least direct gap, at Γ, is weak: its Kane energy 2|p|²/m is 0.02 eV, as a mean over polarisations. The first transition at that point whose mean Kane energy is 1 eV or more lies 1.55 eV higher.", "Direct absorption that is under 1 per μm, but can still matter in a thick piece, begins at the least direct gap of 2.02 eV.", "Some polarisation reaches 1 per μm at 2.71 eV, and at 3.52 eV all of them do, a spread of 0.81 eV. The first polarisation lies along c and the last nearly perpendicular to the bc plane, 80° apart.", "Up to 9 eV, the mean ε₂, smoothed, has a peak of 1.9 at 5.9 eV.", "Light of 589 nm lies above the direct gap, so the index there is the real part of a complex one, which we haven't tested and which can change fast with the wavelength. The mean index rises by 0.0419 from 656 to 486 nm, for an Abbe number of 23.8, which doesn't count, since the crystal absorbs at or near those wavelengths.", "Sunlight (AM1.5G) offers 17.5 mA/cm² above the band gap of 1.88 eV, of which a film 500 nm thick on a mirror, with no reflection at its front, absorbs 4.9 by direct transitions. With only the radiative loss of a perfect absorber with that gap, a film's efficiency would be 7.0%."]}, "run_times": {"this_property": ["HSE06 single point (20 atoms, 32 k-points, spin-polarised): 43 s on 16 vCPUs (AMD EPYC).", "r²SCAN+U single point with independent-particle optics, 2 runs (20 atoms, 160 k-points, spin-polarised): 63 s (1 k-point for the optics, 36 empty bands) and 19 min (65 empty bands) on 16 vCPUs (AMD EPYC).", "Together these used 5.5 vCPU-hours."]}}